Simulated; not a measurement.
{"formula": "Rb3GdI6", "space_group": "C2", "property": "band gap", "method": {"name": "HSE06, without phonons or spin–orbit coupling, but for the values that name the coupling", "program": "dft", "known_error": "In our tests on ten ionic halides to which it gave 4 to 6 eV, HSE06 was 1.1 to 2.6 eV narrower than the measured band gap."}, "notes": ["The least direct gap is taken within one spin.", "That is with the moments along c, and is only an estimate, since a magnet's band edges may be other states in the two methods.", "Coordinates of k are in the reciprocal axes of the conventional cell.", "The remaining notes are on the crystal's structure and ground state.", "r²SCAN+rVV10 can choose the wrong magnetic order, or give one to a crystal that really has none."], "caution": "The crystal's structure or ground state is in some doubt; see the notes after the results.", "values": {"band_gap_eV": 4.35, "gap_type": "indirect", "valence_top_at": "Γ", "conduction_bottom_at": "zone-boundary point k = (0, 1, 0)", "least_direct_gap_eV": 4.4, "least_direct_gap_at": "zone-boundary point k = (0.5, 0.5, −0.5)", "band_gap_with_spin_orbit_eV": 3.92}, "structure": {"cell": {"a": 8.863, "b": 14.836, "c": 8.378, "beta": 111.33}, "sites": [["Rb", "2a", 0, 0, 0], ["Rb", "2a", 0, 0.324, 0], ["Rb", "2b", 0, 0.8481, 0.5], ["Gd", "2a", 0, 0.6598, 0], ["I", "4c", 0.1973, 0.6596, 0.7657], ["I", "4c", 0.2243, 0.8049, 0.2272], ["I", "4c", 0.2244, 0.5163, 0.2326]], "relaxed_in": "r²SCAN+rVV10", "starting_structure": "a calculated one, made by putting other elements into a structure from the Materials Project or the Crystallography Open Database and relaxing it with the learned potential PET-OMat"}, "ground_state": {"method": "r²SCAN+rVV10", "program": "dft", "energy_above_hull_meV_per_atom": 56, "band_gap_eV": 2.8, "band_gap_with_spin_orbit_eV": 2.37, "magnetic_order": "ferromagnetic", "kind_of_order_is_decided_in_this_method": false}, "notes_on_the_results": {"notes": ["Both edges belong to the majority spin.", "The gap with spin–orbit coupling is HSE06's, less the 0.43 eV that the coupling takes from the gap in r²SCAN+rVV10 on this structure.", "The remaining notes are on the crystal's structure and ground state.", "Another structure of this formula, one from our own calculations in space group P-31c, lies 13 meV per atom below the crystal.", "The magnetic order is undecided, since the lowest states are too close to rank with confidence. The spins lie 8.4 Å or more apart and hardly couple, so they would be paramagnetic at all but the lowest temperatures."]}, "run_times": {"this_property": ["HSE06 single point with band energies (10 atoms, 20 k-points, bands at 4 k-points, spin-polarised): 43 s on 16 vCPUs (AMD EPYC 9R45)."]}}